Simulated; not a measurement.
{"formula": "IrPdAl2", "space_group": "P4/mmm", "property": "electric field gradients and quadrupole couplings", "method": {"name": "r²SCAN", "program": "our DFT code", "known_error": "These runs use's own PAW data, which differ from the ground state's."}, "notes": ["The gradients are for atoms at rest. Vzz is the tensor's principal value of largest size. A coupling is the size of eQVzz/h, for the isotope's tabulated quadrupole moment Q (Stone, IAEA, INDC(NDS)-0833, 2021).", "Spin–orbit coupling is left out, which can move the gradients at and beside Ir. In our tests it moved some heavy elements' by next to nothing, and Bi's in Bi₂Se₃ by over half."], "caution": "Some of these results are doubtful; see the notes after them.", "structure": {"cell": {"a": 4.336, "c": 2.938}, "sites": [["Ir", "1a", 0, 0, 0], ["Pd", "1c", 0.5, 0.5, 0], ["Al", "2e", 0, 0.5, 0.5]], "relaxed_in": "r²SCAN", "starting_structure": "a calculated one from the Alexandria database"}, "values": {"sites": {"Ir": {"Vzz_1e21_V_per_m2": -10.1, "asymmetry": 0.0, "Vzz_axis": "along c", "isotope": "191Ir", "quadrupole_coupling_size_MHz": 198, "highest_NQR_line_MHz": 99.2}, "Pd": {"Vzz_1e21_V_per_m2": 2.73, "asymmetry": 0.0, "isotope": "105Pd", "quadrupole_coupling_size_MHz": 43.6, "highest_NQR_line_MHz": 13.1}, "Al": {"Vzz_1e21_V_per_m2": -1.37, "asymmetry": 0.97, "isotope": "27Al", "quadrupole_coupling_size_MHz": 4.85, "highest_NQR_line_MHz": 1.29}}}, "ground_state": {"method": "r²SCAN", "program": "our DFT code", "energy_above_hull_meV_per_atom": 50, "magnetic_order": "none"}, "notes_on_the_results": {"notes": ["By Löwdin's projections in our DFT code, Ir's d orbitals hold 8.22 electrons, and dxy + dx²−y² − (dxz + dyz)/2 − dz² is +0.06, with z along the axis of Vzz. These counts move charge from anions to cations, so they compare only between sites with like neighbours, and to about 0.03 electron. A positive imbalance makes Vzz more positive, but uneven p orbitals, which aren't counted, often outweigh it.", "The gradient at Pd is what is left of large parts that cancel. In our repeats of gradients over 0.3 × 10²¹ V/m² that passed our other checks, our DFT code's and VASP's sizes differed by over a quarter at 3 of 36 sites of Pd.", "The gradient at Ir is less sure than the known error says.", "At Pd and Al, a coarser mesh of k-points may change the gradient by up to a quarter, or by 0.04 × 10²¹ V/m² where it is small.", "Where the asymmetry is near 1, Vzz's sign and axis say little."]}, "run_times": {"this_property": ["Our DFT code, r²SCAN single point with electric field gradients (4 atoms, 17,496 k-points): 83 s on 4 vCPUs (Intel Xeon).", "Our DFT code, r²SCAN single point with electric field gradients on a coarser k-mesh as a check (4 atoms, 7,056 k-points): 33 s on 4 vCPUs (Intel Xeon).", "Our DFT code, r²SCAN single point (4 atoms, 3,630 k-points): 12 s on 4 vCPUs (AMD EPYC).", "Together these used 8.5 vCPU-minutes."]}}